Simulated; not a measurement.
{"material": "amorphous B₀.₈Al₀.₂O₁.₅ on GaN", "family": "amorphous insulators on GaN and silicon carbide", "design": {"channel": "GaN", "host": "B", "guest": "Al", "share": 0.2, "nitrogen": 0}, "what": "one cell of amorphous B₀.₈Al₀.₂O₁.₅", "formula": "Al10B40O75", "method": "Quenched from the melt with the learned potential PET-MAD, which also gave the vibrations, and relaxed with its cell in r²SCAN (our DFT code). The gap with vibrations is from one snapshot, so its difference from the gap at rest is noisy. A gap is at Γ. It passes over one filled level for every 20 anions, and up to as many empty ones that are spread over fewer than ten atoms. The optical permittivity is from r²SCAN in VASP.", "check_against_measurements": {"summary": "Barriers for holes were compared with 18 photoemission values from three groups, mostly of simple oxides on GaN. A change of insulator within one group's values was 0.63 eV off, against 1.03 eV for predicting no change, but among the metal oxides alone it was hardly better than predicting no change. Barriers for electrons failed the same check (1.6 eV off, no better than no change), and oxynitrides, the interface's own dipole and the other properties are unchecked.", "properties": {"barrier for holes": {"bar": "missed, with an error in a change of 0.63 eV, where 0.5 was allowed and predicting no change gives 1.03", "least_change_taken_as_resolved": "0.65 eV"}}, "failed": {"barrier for electrons": "an error in a change of 1.63 eV, against a bar of 0.50 and 1.60 for predicting no change"}}, "known_limit": "Against 12 measured cases on GaN and SiC, ten of this method's conduction edges were within about 0.8 eV, as often high as low. MgO's was about 3 eV too low, and that of an oxide of Al and Ti 1.5 eV too high. So a change in the barrier for electrons between insulators was no better than predicting none.", "caveats": ["By our own rule, a cell is partly crystallised if its cations' strongest Bragg peak is over half a perfect crystal's. Glassy ones have 0.15 to 0.4 of it, and some lie between.", "The hybrid's gaps of these glasses can miss those of real films by about 2 eV either way. Silica's is 9.9 eV against a measured 8.9 (Afanas'ev and Stesmans, 2000), and MgO's barriers on GaN are 2.3 eV for holes and 0.1 for electrons, against a measured 1.2 and 2.8 (Supardan and colleagues, 2019)."], "quench_ps": 14.1, "partly_crystallised": false, "density_g_cm3": 1.673, "optical_permittivity_zz": 1.928, "gap_ev": {"r2scan": 5.619, "hse06": 6.658, "dielectric_dependent_pbe0": 10.119, "dielectric_dependent_pbe0_with_vibrations": 9.745}, "cations": {"Al": {"anions_around": 4.0, "median_bond_angstrom": 1.754}, "B": {"anions_around": 3.0, "median_bond_angstrom": 1.367}}, "largest_force_left_ev_angstrom": 0.055, "structure_from_learned_potential": {"lattice_angstrom": [[12.09, 0.0, 0.0], [0.0, 12.09, 0.0], [0.0, 0.0, 12.09]], "sites_fractional": [["O", 0.0668, 0.4306, 0.4992], ["O", 0.9055, 0.9087, 0.75], ["O", 0.1417, 0.858, 0.0903], ["O", 0.2209, 0.1614, 0.021], ["B", 0.6916, 0.443, 0.451], ["B", 0.7918, 0.1311, 0.3583], ["Al", 0.1173, 0.7181, 0.149], ["B", 0.5178, 0.4928, 0.1116], ["O", 0.14, 0.0246, 0.6877], ["O", 0.5719, 0.8591, 0.2508], ["B", 0.4234, 0.6268, 0.0034], ["B", 0.1562, 0.9157, 0.6653], ["B", 0.8538, 0.5064, 0.9863], ["O", 0.216, 0.6984, 0.2495], ["O", 0.4254, 0.4246, 0.1229], ["O", 0.069, 0.4868, 0.9135], ["O", 0.3395, 0.6677, 0.4011], ["Al", 0.3131, 0.6011, 0.5508], ["B", 0.2561, 0.2492, 0.0959], ["Al", 0.3191, 0.423, 0.009], ["O", 0.286, 0.873, 0.9603], ["B", 0.8965, 0.3762, 0.22], ["B", 0.0438, 0.5635, 0.9951], ["Al", 0.8571, 0.7754, 0.2222], ["O", 0.9901, 0.7064, 0.218], ["B", 0.3136, 0.7131, 0.2958], ["B", 0.9492, 0.6474, 0.6771], ["B", 0.5485, 0.1471, 0.9988], ["O", 0.4371, 0.1061, 0.9828], ["O", 0.7554, 0.7413, 0.4636], ["O", 0.36, 0.3197, 0.92], ["O", 0.8855, 0.8974, 0.2922], ["O", 0.0785, 0.1711, 0.3043], ["B", 0.8857, 0.1523, 0.6702], ["O", 0.6325, 0.086, 0.9562], ["B", 0.5552, 0.9433, 0.1787], ["O", 0.3228, 0.7379, 0.8169], ["O", 0.8104, 0.6538, 0.2998], ["B", 0.1143, 0.1256, 0.9761], ["B", 0.3407, 0.7823, 0.9173], ["O", 0.7407, 0.9252, 0.9636], ["O", 0.7514, 0.4975, 0.0356], ["O", 0.1759, 0.1025, 0.4613], ["B", 0.2157, 0.1074, 0.7055], ["B", 0.0699, 0.9086, 0.005], ["B", 0.3943, 0.9659, 0.4647], ["B", 0.2474, 0.7518, 0.7329], ["O", 0.5627, 0.2343, 0.0641], ["B", 0.8035, 0.2764, 0.5237], ["O", 0.2988, 0.9681, 0.1348], ["O", 0.4208, 0.7372, 0.9831], ["O", 0.5322, 0.7186, 0.3792], ["O", 0.782, 0.7959, 0.1067], ["O", 0.2263, 0.1919, 0.6296], ["O", 0.175, 0.8402, 0.7453], ["O", 0.9347, 0.5689, 0.033], ["O", 0.1222, 0.625, 0.0419], ["O", 0.0474, 0.9881, 0.3659], ["B", 0.6523, 0.981, 0.9958], ["O", 0.0031, 0.8453, 0.9518], ["B", 0.7195, 0.445, 0.1285], ["B", 0.9444, 0.9823, 0.3207], ["B", 0.0181, 0.532, 0.5221], ["O", 0.1631, 0.8831, 0.5541], ["O", 0.4863, 0.0079, 0.4284], ["O", 0.0568, 0.2019, 0.9215], ["O", 0.7637, 0.3808, 0.5115], ["Al", 0.9196, 0.7979, 0.8404], ["O", 0.5184, 0.2528, 0.2995], ["O", 0.2013, 0.2967, 0.4677], ["O", 0.8969, 0.095, 0.2989], ["O", 0.0064, 0.5605, 0.6302], ["O", 0.5158, 0.592, 0.0648], ["O", 0.9615, 0.4592, 0.2493], ["B", 0.5009, 0.7815, 0.2897], ["O", 0.9804, 0.6844, 0.7763], ["O", 0.8059, 0.7509, 0.9152], ["O", 0.3082, 0.9077, 0.407], ["B", 0.9861, 0.4261, 0.8666], ["Al", 0.3327, 0.1838, 0.9053], ["O", 0.8615, 0.055, 0.622], ["O", 0.8475, 0.2484, 0.623], ["Al", 0.3923, 0.0725, 0.1237], ["O", 0.5061, 0.0438, 0.2133], ["O", 0.3429, 0.5576, 0.9717], ["O", 0.7853, 0.3871, 0.198], ["O", 0.8768, 0.4423, 0.8962], ["B", 0.2519, 0.8997, 0.0641], ["B", 0.757, 0.6478, 0.4037], ["Al", 0.5605, 0.1091, 0.3616], ["O", 0.9326, 0.2675, 0.2128], ["B", 0.8148, 0.7683, 0.5566], ["Al", 0.95, 0.591, 0.302], ["B", 0.8669, 0.9446, 0.654], ["B", 0.9731, 0.1849, 0.2715], ["O", 0.8573, 0.6885, 0.6223], ["O", 0.2191, 0.3513, 0.0915], ["O", 0.5779, 0.9332, 0.07], ["B", 0.1034, 0.0865, 0.3786], ["B", 0.4532, 0.6674, 0.441], ["O", 0.7148, 0.5511, 0.4368], ["O", 0.8254, 0.8789, 0.5709], ["B", 0.0006, 0.2321, 0.8252], ["O", 0.8195, 0.2109, 0.4303], ["O", 0.9858, 0.5986, 0.4382], ["O", 0.3493, 0.2124, 0.1568], ["O", 0.085, 0.0213, 0.9995], ["O", 0.2723, 0.1135, 0.8016], ["Al", 0.4845, 0.2969, 0.1666], ["B", 0.2009, 0.1993, 0.5202], ["O", 0.9479, 0.1545, 0.7655], ["O", 0.3465, 0.9666, 0.5709], ["O", 0.4579, 0.6183, 0.5388], ["B", 0.7749, 0.8181, 0.9973], ["O", 0.6077, 0.4401, 0.1566], ["O", 0.0069, 0.3402, 0.7964], ["B", 0.566, 0.295, 0.3995], ["B", 0.1761, 0.404, 0.5012], ["B", 0.2594, 0.9157, 0.5114], ["O", 0.5833, 0.2124, 0.4692], ["O", 0.5958, 0.4035, 0.4049], ["O", 0.3999, 0.7642, 0.2411], ["O", 0.2511, 0.6866, 0.6437], ["O", 0.7002, 0.0836, 0.3266], ["O", 0.2574, 0.4755, 0.5246]]}, "structure_after_r2scan": {"lattice_angstrom": [[13.824, -0.468, -1.046], [-0.468, 11.802, 0.751], [-1.046, 0.751, 11.706]], "sites_fractional": [["O", 0.0495, 0.4416, 0.5864], ["O", 0.906, 0.9431, 0.7199], ["O", 0.1294, 0.8569, 0.0772], ["O", 0.2478, 0.1413, 0.0119], ["B", 0.7086, 0.4719, 0.4162], ["B", 0.8034, 0.1519, 0.3554], ["Al", 0.093, 0.7179, 0.1566], ["B", 0.5323, 0.4841, 0.1062], ["O", 0.1767, 0.0137, 0.6638], ["O", 0.5425, 0.7785, 0.2808], ["B", 0.409, 0.622, 0.0235], ["B", 0.1954, 0.9089, 0.6429], ["B", 0.8348, 0.4899, 0.9684], ["O", 0.1985, 0.7008, 0.2552], ["O", 0.4621, 0.3935, 0.1289], ["O", 0.0258, 0.4718, 0.9414], ["O", 0.3055, 0.654, 0.4319], ["Al", 0.2674, 0.5706, 0.5685], ["B", 0.2927, 0.208, 0.1027], ["Al", 0.3431, 0.4004, 0.0261], ["O", 0.2393, 0.8229, 0.9567], ["B", 0.8822, 0.4262, 0.2285], ["B", 0.0051, 0.5513, 0.0093], ["Al", 0.8736, 0.7916, 0.2021], ["O", 0.9921, 0.7282, 0.2286], ["B", 0.2885, 0.6957, 0.3126], ["B", 0.9428, 0.6732, 0.6908], ["B", 0.5365, 0.108, 0.0259], ["O", 0.4323, 0.0814, 0.9881], ["O", 0.7631, 0.7746, 0.435], ["O", 0.3672, 0.3153, 0.9278], ["O", 0.8743, 0.9281, 0.2446], ["O", 0.0365, 0.2163, 0.2707], ["B", 0.936, 0.1866, 0.626], ["O", 0.5999, 0.0421, 0.9967], ["B", 0.5524, 0.8723, 0.2013], ["O", 0.29, 0.7187, 0.8191], ["O", 0.8415, 0.6808, 0.3152], ["B", 0.1474, 0.1347, 0.9524], ["B", 0.3063, 0.7598, 0.9229], ["O", 0.6881, 0.9006, 0.9545], ["O", 0.7418, 0.4808, 0.9963], ["O", 0.1508, 0.1334, 0.4278], ["B", 0.2349, 0.1111, 0.6839], ["B", 0.0627, 0.9239, 0.9924], ["B", 0.4596, 0.9735, 0.492], ["B", 0.2173, 0.7205, 0.7235], ["O", 0.5601, 0.1966, 0.0871], ["B", 0.8271, 0.3148, 0.4877], ["O", 0.2938, 0.929, 0.1196], ["O", 0.3924, 0.7357, 0.9964], ["O", 0.4817, 0.6719, 0.4391], ["O", 0.8007, 0.7779, 0.0762], ["O", 0.231, 0.2033, 0.6009], ["O", 0.1585, 0.8135, 0.7005], ["O", 0.9083, 0.5521, 0.0294], ["O", 0.0752, 0.6186, 0.0617], ["O", 0.0207, 0.0196, 0.3363], ["B", 0.6351, 0.9351, 0.0274], ["O", 0.9781, 0.8763, 0.9549], ["B", 0.7201, 0.4695, 0.1055], ["B", 0.9236, 0.0126, 0.291], ["B", 0.0202, 0.5516, 0.5789], ["O", 0.2534, 0.8932, 0.5608], ["O", 0.5471, 0.9996, 0.4641], ["O", 0.1137, 0.2299, 0.8895], ["O", 0.792, 0.4218, 0.4707], ["Al", 0.9025, 0.8302, 0.8304], ["O", 0.5559, 0.2278, 0.3219], ["O", 0.0933, 0.2936, 0.4932], ["O", 0.8783, 0.1271, 0.2856], ["O", 0.9945, 0.5824, 0.6772], ["O", 0.5038, 0.5912, 0.069], ["O", 0.9539, 0.4812, 0.2931], ["B", 0.4654, 0.7282, 0.328], ["O", 0.9506, 0.7106, 0.794], ["O", 0.7896, 0.7991, 0.8709], ["O", 0.3831, 0.9002, 0.4414], ["B", 0.951, 0.4113, 0.8814], ["Al", 0.3458, 0.178, 0.9034], ["O", 0.9172, 0.0941, 0.5656], ["O", 0.8807, 0.2795, 0.5912], ["Al", 0.3959, 0.0168, 0.1255], ["O", 0.502, 0.9671, 0.2013], ["O", 0.3338, 0.5439, 0.0055], ["O", 0.7889, 0.4633, 0.2027], ["O", 0.8545, 0.4286, 0.8853], ["B", 0.2297, 0.869, 0.0532], ["B", 0.7683, 0.6788, 0.3848], ["Al", 0.6239, 0.1073, 0.4193], ["O", 0.8945, 0.3202, 0.1915], ["B", 0.8384, 0.8023, 0.521], ["Al", 0.959, 0.6152, 0.3381], ["B", 0.9006, 0.9796, 0.6086], ["B", 0.9397, 0.2298, 0.2476], ["O", 0.8768, 0.7149, 0.5951], ["O", 0.2678, 0.3106, 0.112], ["O", 0.6167, 0.867, 0.1265], ["B", 0.0711, 0.123, 0.3465], ["B", 0.4048, 0.6336, 0.4933], ["O", 0.7055, 0.5868, 0.3967], ["O", 0.8705, 0.9145, 0.5181], ["B", 0.0287, 0.2497, 0.8084], ["O", 0.8229, 0.2564, 0.3916], ["O", 0.0147, 0.6208, 0.4768], ["O", 0.3782, 0.1588, 0.1674], ["O", 0.0953, 0.035, 0.9637], ["O", 0.29, 0.1165, 0.7881], ["Al", 0.4964, 0.2515, 0.1778], ["B", 0.1596, 0.2127, 0.5059], ["O", 0.0108, 0.1851, 0.7187], ["O", 0.4126, 0.0077, 0.5789], ["O", 0.3975, 0.576, 0.5962], ["B", 0.7604, 0.8224, 0.9677], ["O", 0.6252, 0.4543, 0.1252], ["O", 0.9661, 0.3259, 0.8206], ["B", 0.6111, 0.2955, 0.4063], ["B", 0.117, 0.3995, 0.534], ["B", 0.3389, 0.9326, 0.5306], ["O", 0.6539, 0.2268, 0.4973], ["O", 0.6221, 0.41, 0.3828], ["O", 0.3721, 0.7262, 0.2644], ["O", 0.2099, 0.6399, 0.6529], ["O", 0.7264, 0.0805, 0.3622], ["O", 0.2048, 0.4515, 0.5219]]}, "run_times": ["r²SCAN and HSE06 on the channel's crystal in our DFT code (4 atoms): 11 s on 16 vCPUs (Intel Xeon).", "melt, quench and vibrations of the glass with PET-MAD, 6 runs (125 atoms): 2,141 to 2,921 s each on 4 vCPUs (AMD EPYC).", "r²SCAN relaxation of the glass in our DFT code, 6 runs (125 atoms): 354 to 1,582 s each on 16 vCPUs (AMD EPYC, Intel Xeon).", "levels of the glass in our DFT code, once with HSE06 and twice with dielectric-dependent PBE0, 6 runs (125 atoms): 179 to 398 s each on 16 vCPUs (AMD EPYC, Intel Xeon).", "melt and quench of the insulator on the channel with PET-MAD, 10 runs (312 atoms): 1,239 to 1,897 s each on 16 vCPUs (AMD EPYC).", "r²SCAN relaxation of the stack in our DFT code, 10 runs (402 atoms): 391 to 921 s each on 16 vCPUs (AMD EPYC)."]}